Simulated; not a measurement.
{"formula": "C6H7NO5", "space_group": "P-1", "property": "band gap", "method": {"name": "HSE06, without phonons or spin–orbit coupling, but for the values that name the coupling", "program": "dft", "known_error": "In our tests on crystals of molecules or rare-gas atoms, HSE06's gap was 2 to 4.6 eV narrower than our G₀W₀'s and 3.8 narrower than one measured band gap, though 0.3 above one edge of absorption."}, "notes": ["Coordinates of k are in the reciprocal axes of the conventional cell."], "values": {"band_gap_eV": 4.23, "gap_type": "indirect, but nearly direct", "valence_top_at": "zone-boundary point k = (0.5, −0.5, 0.5)", "conduction_bottom_at": "zone-boundary point k = (0, 0.5, 0)", "least_direct_gap_eV": 4.25, "least_direct_gap_at": "zone-boundary point k = (0, 0.5, 0)", "band_gap_with_spin_orbit_eV": 4.23}, "structure": {"cell": {"a": 8.052, "b": 9.777, "c": 10.156, "alpha": 115.16, "beta": 102.47, "gamma": 103.16}, "sites": [["C", "2i", 0.0524, 0.2254, 0.0265], ["C", "2i", 0.0582, 0.5627, 0.3586], ["C", "2i", 0.1157, 0.454, 0.7016], ["C", "2i", 0.1924, 0.348, 0.7434], ["C", "2i", 0.2114, 0.3726, 0.0722], ["C", "2i", 0.226, 0.6956, 0.4017], ["C", "2i", 0.2748, 0.8802, 0.0864], ["C", "2i", 0.2881, 0.2326, 0.4323], ["C", "2i", 0.3051, 0.8826, 0.7711], ["C", "2i", 0.3845, 0.0497, 0.8009], ["C", "2i", 0.4409, 0.8498, 0.1391], ["C", "2i", 0.4472, 0.196, 0.4979], ["H", "2i", 0.0515, 0.8101, 0.3288], ["H", "2i", 0.0254, 0.1416, 0.3466], ["H", "2i", 0.0608, 0.2104, 0.1284], ["H", "2i", 0.0643, 0.1174, 0.9395], ["H", "2i", 0.0798, 0.4661, 0.3781], ["H", "2i", 0.1154, 0.654, 0.0314], ["H", "2i", 0.2205, 0.5623, 0.7257], ["H", "2i", 0.2813, 0.096, 0.7694], ["H", "2i", 0.3832, 0.5785, 0.4632], ["H", "2i", 0.4172, 0.7301, 0.1261], ["H", "2i", 0.4311, 0.1829, 0.5967], ["H", "2i", 0.4414, 0.0777, 0.413], ["H", "2i", 0.4739, 0.4546, 0.1487], ["H", "2i", 0.4521, 0.1189, 0.1476], ["O", "2i", 0.0872, 0.2129, 0.7233], ["O", "2i", 0.1333, 0.1155, 0.3863], ["O", "2i", 0.1375, 0.8109, 0.7123], ["O", "2i", 0.1947, 0.4929, 0.0702], ["O", "2i", 0.2293, 0.8202, 0.3924], ["O", "2i", 0.2747, 0.0104, 0.0901], ["O", "2i", 0.3026, 0.3564, 0.4263], ["O", "2i", 0.36, 0.3879, 0.798], ["O", "2i", 0.3667, 0.3552, 0.1158], ["O", "2i", 0.4081, 0.8091, 0.8059], ["N", "2i", 0.1179, 0.7586, 0.0312], ["N", "2i", 0.3819, 0.6788, 0.4553]], "relaxed_in": "r²SCAN+rVV10", "starting_structure": "a measured one from the Crystallography Open Database"}, "ground_state": {"method": "r²SCAN+rVV10", "program": "dft", "energy_above_hull_meV_per_atom": 173, "band_gap_eV": 3.2, "magnetic_order": "none"}, "notes_on_the_results": {"notes": ["Spin–orbit coupling doesn't change the gap in r²SCAN on this structure, and so is taken not to change HSE06's.", "The remaining notes are on the crystal's structure and ground state.", "Its volume ends 8% smaller than in the measured structure from which it began. The calculation leaves out thermal and zero-point expansion."]}, "run_times": {"this_property": ["HSE06 single point with band energies (76 atoms, 12 k-points, bands at 7 k-points): 56 s on 32 vCPUs (Intel Xeon).", "r²SCAN single point, 2 runs (76 atoms): 20 s (18 k-points) and 41 s (80 k-points) on 16 vCPUs (Intel Xeon).", "r²SCAN single point with band energies, 2 runs (76 atoms, 18 k-points): 29 s (bands at 45 k-points) and 45 s (bands at 68 k-points) on 16 vCPUs (Intel Xeon).", "r²SCAN+SOC single point with band energies (76 atoms, 18 k-points, with a search for the band edges over many further k-points): 49 s on 16 vCPUs (Intel Xeon).", "Together these used 79 vCPU-minutes.", "Of these, the runs added for a study of the band edges with spin–orbit coupling (methods run: r²SCAN, r²SCAN+SOC) used 49 vCPU-minutes.", "A calculation may also rest on runs that weren't added for it."]}}